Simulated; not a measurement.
{"formula": "Ac3PN5", "space_group": "I4/mcm", "property": "Bader charges", "method": {"name": "r²SCAN, with Bader's analysis of the density", "program": "our DFT code", "known_error": "In our tests on over 100 crystals, our DFT code's and VASP's mean charges of an element differed by 0.01 e in the median, and by about 0.3 e at most, in perchlorates, where our DFT code's match a calculation with all the electrons."}, "notes": ["Sites are numbered by element in the order of the structure's list, and are given only where an element's atoms differ by 0.05 e or more.", "A Bader charge is not an oxidation state: in a salt it's usually smaller, and in an alloy it also counts how the atoms share the space.", "Our own script averages the atoms' charges, and gives any maximum of the density on a bond between two like atoms of a non-metal or metalloid to those atoms.", "Electrons between the atoms, as in an electride, count as an atom's unless the density has a maximum there.", "The values leave out spin–orbit coupling.", "The remaining notes are on the crystal's structure and ground state.", "r²SCAN can give a metal moments that are too large, or that the real one lacks, and can choose the wrong order."], "structure": {"cell": {"a": 7.137, "c": 11.217}, "sites": [["Ac", "4a", 0, 0, 0.25], ["Ac", "8h", 0.1825, 0.6825, 0], ["P", "4b", 0, 0.5, 0.25], ["N", "4c", 0, 0, 0], ["N", "16l", 0.1289, 0.6289, 0.3413]], "relaxed_in": "r²SCAN", "starting_structure": "a calculated one from the Alexandria database"}, "values": {"mean_charges_e": {"Ac": 2.07, "P": 3.48, "N": -1.94}, "charges_of_unlike_sites_e": {"Ac1": 2.11, "Ac2": 2.05, "N1": -1.71, "N2": -1.99}, "mean_basin_volumes_Å3": {"Ac": 21.1, "P": 3.7, "N": 15.2}}, "ground_state": {"method": "r²SCAN", "program": "our DFT code", "energy_above_hull_meV_per_atom": 0, "magnetic_order": "ferromagnetic"}, "run_times": {"this_property": ["Our DFT code, r²SCAN single point with Bader charges (18 atoms, 400 k-points, spin-polarised): 80 s on 16 vCPUs (Intel Xeon)."]}}